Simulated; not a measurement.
{"material": "amorphous Si₀.₉Zr₀.₁O₂ on GaAs", "family": "amorphous insulators on silicon, germanium and other cubic channels", "design": {"channel": "GaAs", "host": "Si", "guest": "Zr", "share": 0.1, "nitrogen": 0}, "what": "one periodic stack of amorphous Si₀.₉Zr₀.₁O₂ and GaAs(001), with two interfaces", "formula": "Ga48Zr5As40O108Si43", "method": "A stack is periodic, with two abrupt interfaces on GaAs(001), and has no native oxide, interlayer, hydrogen or fixed charge. Both of the channel's faces end in Ga. The insulator has just enough extra anions to take the electrons of the faces' cut bonds. The insulator was melted and quenched between the faces by the learned potential PET-MAD, with every mass set to 25 u, under restraints that keep the channel whole, its back bonds free of anions, the anions apart and the film unpolarised. Then r²SCAN relaxed it for up to about eight steps at one k-point, with the channel's inner planes held, and lined up the two sides by the potentials at their atoms. The insulator's edges are medians over 6 cells of the glass alone, which PET-MAD quenched and r²SCAN relaxed. They are from PBE0 with 1/ε∞ of exact exchange, in one snapshot of PET-MAD's zero-point and 300 K vibrations. The channel's edges are HSE06's at r²SCAN's lattice, with the valence edge raised as spin–orbit coupling raises r²SCAN's. The code is our DFT code, but for the channel's lattice and spin–orbit shift and the glass's ε∞, which are VASP's.", "check_against_measurements": {"summary": "This method failed its check, against internal photoemission from one group on 12 channels and photoemission from seven groups on silicon. Between channels, a change in the insulator's conduction edge over the channel's valence edge was 0.68 eV off (root mean square), where 0.5 was allowed and predicting no change gives 0.70. A change of insulator was 0.69 eV off for electrons, against 0.64, and 0.87 for holes, against 0.92. Without silica, both were about twice as far off as predicting no change. Against internal photoemission, the conduction edges of insulators other than silica lay 0.5 eV too low on silicon, on average, and 0.5 eV too high on germanium. Barriers for holes were 0.7 eV too high on average, and Al₂O₃'s and HfO₂'s on silicon 0.9 to 2.3 eV too high. Nine of the alloy channels weren't compared, SiGe among them. The channel's gap, which the barrier for electrons subtracts, is unchecked, as are the density, the permittivity and the bonds.", "properties": {}}, "caveats": ["The potential feels no long-range field, and it sets where the ions near the interface end up, and so the interface's dipole. Melting eight pairs again in r²SCAN moved their mean barriers by up to 0.7 eV, and the standard errors leave that out.", "A stack has a gap if r²SCAN gives it over 0.3 eV at its one k-point. The others are averaged in, and the mean is unsound if they are the majority.", "By our own rule, a cell is partly crystallised if its cations' strongest Bragg peak is over half a perfect crystal's. Glassy ones have 0.15 to 0.4 of it, and some lie between.", "The hybrid's gaps of these glasses can miss those of real films by about 2 eV either way. Silica's is 9.9 eV against a measured 8.9 (Afanas'ev and Stesmans, 2000)."], "this_stack": {"electron_barrier_ev": 4.096, "hole_barrier_ev": 4.064, "r2scan_gap_at_one_k_point_ev": 1.588}, "mean_of_all_stacks": {"electron_barrier_ev": 3.791, "hole_barrier_ev": 4.368, "percent_with_a_gap": 90.0}, "partly_crystallised": false, "strongest_bragg_peak_of_the_cations": 0.207, "mean_atom_of_the_channel_faces": {"bonds_to_insulator_anions": 1.938, "bonds_to_insulator_cations": 0.062, "bonds_along_the_face": 0.0, "share_with_under_four_bonds": 0.062}, "largest_force_left_ev_angstrom": 0.066, "quench_ps": 13.8, "structure_from_learned_potential": {"lattice_angstrom": [[11.336, 0.0, 0.0], [0.0, 11.336, 0.0], [0.0, 0.0, 33.569]], "sites_fractional": [["Ga", 0.9955, 0.9864, 0.4231], ["Ga", 0.2494, 0.2945, 0.4292], ["Ga", 0.0283, 0.5747, 0.4263], ["Ga", 0.2499, 0.7446, 0.3944], ["Ga", 0.4497, 0.9378, 0.4204], ["Ga", 0.7619, 0.25, 0.4273], ["Ga", 0.487, 0.4677, 0.4304], ["Ga", 0.7723, 0.7992, 0.4247], ["As", 0.1229, 0.4024, 0.3834], ["As", 0.3583, 0.1233, 0.3878], ["As", 0.1157, 0.8862, 0.3711], ["As", 0.3922, 0.6032, 0.376], ["As", 0.6356, 0.3817, 0.385], ["As", 0.8839, 0.1302, 0.3829], ["As", 0.6184, 0.8772, 0.3787], ["As", 0.8706, 0.6435, 0.3822], ["Ga", 0.0035, 0.2576, 0.3401], ["Ga", 0.2529, 0.0067, 0.3362], ["Ga", 0.9941, 0.7487, 0.3353], ["Ga", 0.2502, 0.4982, 0.3356], ["Ga", 0.503, 0.2501, 0.3423], ["Ga", 0.7513, 0.0086, 0.339], ["Ga", 0.5054, 0.7478, 0.3363], ["Ga", 0.7534, 0.5066, 0.3398], ["As", 0.125, 0.125, 0.2955], ["As", 0.375, 0.375, 0.2955], ["As", 0.125, 0.625, 0.2955], ["As", 0.375, 0.875, 0.2955], ["As", 0.625, 0.125, 0.2955], ["As", 0.875, 0.375, 0.2955], ["As", 0.625, 0.625, 0.2955], ["As", 0.875, 0.875, 0.2955], ["Ga", 0.0, 0.0, 0.2533], ["Ga", 0.25, 0.25, 0.2533], ["Ga", 0.0, 0.5, 0.2533], ["Ga", 0.25, 0.75, 0.2533], ["Ga", 0.5, 0.0, 0.2533], ["Ga", 0.75, 0.25, 0.2533], ["Ga", 0.5, 0.5, 0.2533], ["Ga", 0.75, 0.75, 0.2533], ["As", 0.125, 0.375, 0.2111], ["As", 0.375, 0.125, 0.2111], ["As", 0.125, 0.875, 0.2111], ["As", 0.375, 0.625, 0.2111], ["As", 0.625, 0.375, 0.2111], ["As", 0.875, 0.125, 0.2111], ["As", 0.625, 0.875, 0.2111], ["As", 0.875, 0.625, 0.2111], ["Ga", 0.0, 0.25, 0.1689], ["Ga", 0.25, 0.0, 0.1689], ["Ga", 0.0, 0.75, 0.1689], ["Ga", 0.25, 0.5, 0.1689], ["Ga", 0.5, 0.25, 0.1689], ["Ga", 0.75, 0.0, 0.1689], ["Ga", 0.5, 0.75, 0.1689], ["Ga", 0.75, 0.5, 0.1689], ["As", 0.125, 0.125, 0.1266], ["As", 0.375, 0.375, 0.1266], ["As", 0.125, 0.625, 0.1266], ["As", 0.375, 0.875, 0.1266], ["As", 0.625, 0.125, 0.1266], ["As", 0.875, 0.375, 0.1266], ["As", 0.625, 0.625, 0.1266], ["As", 0.875, 0.875, 0.1266], ["Ga", 0.9973, 0.0071, 0.0849], ["Ga", 0.2462, 0.255, 0.0846], ["Ga", 0.9923, 0.5084, 0.0861], ["Ga", 0.2606, 0.7431, 0.0861], ["Ga", 0.5026, 0.0044, 0.0831], ["Ga", 0.7526, 0.2448, 0.0832], ["Ga", 0.4993, 0.5045, 0.0831], ["Ga", 0.7424, 0.7528, 0.0848], ["As", 0.1257, 0.3951, 0.047], ["As", 0.372, 0.1333, 0.0403], ["As", 0.1339, 0.8787, 0.0514], ["As", 0.3863, 0.6358, 0.0391], ["As", 0.6353, 0.3783, 0.0413], ["As", 0.8844, 0.1308, 0.0356], ["As", 0.6341, 0.883, 0.0409], ["As", 0.8679, 0.6308, 0.0424], ["Ga", 0.0087, 0.2851, 0.0011], ["Ga", 0.2655, 0.9721, 0.0051], ["Ga", 0.0186, 0.7519, 0.0106], ["Ga", 0.2219, 0.545, 0.0039], ["Ga", 0.4956, 0.2698, 0.0021], ["Ga", 0.7971, 0.9635, 0.9969], ["Ga", 0.4875, 0.7908, 0.9958], ["Ga", 0.7737, 0.4867, 0.9974], ["O", 0.4475, 0.4709, 0.833], ["O", 0.0613, 0.6093, 0.6143], ["O", 0.0341, 0.0407, 0.7308], ["Si", 0.1445, 0.4055, 0.7898], ["O", 0.136, 0.1665, 0.8959], ["O", 0.4081, 0.9131, 0.6547], ["O", 0.407, 0.3253, 0.4483], ["Si", 0.196, 0.5074, 0.9185], ["Si", 0.4314, 0.5071, 0.6751], ["O", 0.8901, 0.8867, 0.443], ["O", 0.0946, 0.5129, 0.8173], ["Si", 0.2415, 0.7566, 0.4719], ["Si", 0.9936, 0.155, 0.8914], ["O", 0.3176, 0.1693, 0.5934], ["Si", 0.8468, 0.1014, 0.8229], ["O", 0.2345, 0.4397, 0.6114], ["O", 0.7633, 0.2757, 0.5514], ["O", 0.06, 0.458, 0.9164], ["O", 0.8214, 0.2568, 0.659], ["O", 0.6513, 0.1062, 0.5847], ["O", 0.8436, 0.6923, 0.6186], ["O", 0.3811, 0.0054, 0.7279], ["Si", 0.8598, 0.3261, 0.5194], ["Si", 0.1128, 0.7376, 0.8871], ["O", 0.0304, 0.3193, 0.7818], ["O", 0.3102, 0.5657, 0.692], ["O", 0.5237, 0.8987, 0.791], ["Si", 0.9699, 0.704, 0.5949], ["Zr", 0.494, 0.164, 0.4694], ["Si", 0.2378, 0.0635, 0.5769], ["O", 0.8942, 0.0615, 0.6011], ["O", 0.4111, 0.2766, 0.8739], ["O", 0.5328, 0.072, 0.8388], ["O", 0.2208, 0.0373, 0.6754], ["O", 0.8645, 0.0082, 0.7869], ["Si", 0.1018, 0.4731, 0.6259], ["O", 0.1605, 0.6825, 0.4388], ["O", 0.8087, 0.1014, 0.7175], ["O", 0.3984, 0.7363, 0.6044], ["O", 0.0858, 0.6505, 0.7175], ["O", 0.6674, 0.7916, 0.4653], ["O", 0.924, 0.2766, 0.9017], ["O", 0.6149, 0.5551, 0.8792], ["O", 0.6888, 0.5344, 0.9554], ["O", 0.4109, 0.6777, 0.8655], ["Si", 0.0365, 0.9485, 0.9431], ["O", 0.8607, 0.4674, 0.5277], ["O", 0.0069, 0.9727, 0.5343], ["Si", 0.1307, 0.112, 0.7046], ["O", 0.6205, 0.6647, 0.5952], ["Si", 0.9956, 0.9798, 0.5828], ["O", 0.4416, 0.1414, 0.6705], ["O", 0.0122, 0.3733, 0.6092], ["O", 0.9702, 0.1096, 0.8473], ["Si", 0.6209, 0.0437, 0.8748], ["Zr", 0.9214, 0.71, 0.7314], ["O", 0.449, 0.5221, 0.6264], ["Si", 0.629, 0.2305, 0.5616], ["Zr", 0.9593, 0.214, 0.6276], ["O", 0.4331, 0.3655, 0.6808], ["Si", 0.6387, 0.9677, 0.5758], ["O", 0.5731, 0.6644, 0.8104], ["O", 0.3361, 0.1494, 0.9348], ["O", 0.2179, 0.1724, 0.7377], ["O", 0.3461, 0.0746, 0.7981], ["Si", 0.8853, 0.335, 0.7804], ["O", 0.1912, 0.4588, 0.748], ["O", 0.1036, 0.6405, 0.9877], ["O", 0.7515, 0.073, 0.8578], ["O", 0.9581, 0.6702, 0.548], ["O", 0.8197, 0.2282, 0.8038], ["O", 0.5599, 0.2004, 0.5194], ["Si", 0.6355, 0.6712, 0.7048], ["O", 0.7392, 0.9295, 0.9492], ["O", 0.551, 0.5599, 0.694], ["O", 0.3104, 0.6596, 0.4974], ["Si", 0.6661, 0.8295, 0.9252], ["O", 0.96, 0.8855, 0.9786], ["O", 0.6275, 0.1624, 0.4382], ["Si", 0.9298, 0.4077, 0.9213], ["O", 0.0923, 0.4891, 0.5214], ["O", 0.633, 0.2534, 0.7023], ["Si", 0.7116, 0.7474, 0.6207], ["Si", 0.1737, 0.5398, 0.7085], ["O", 0.2799, 0.9319, 0.5892], ["O", 0.1916, 0.6486, 0.9131], ["O", 0.2218, 0.061, 0.528], ["Si", 0.492, 0.2469, 0.6993], ["Si", 0.441, 0.9852, 0.818], ["Si", 0.3444, 0.1234, 0.7535], ["O", 0.9975, 0.2807, 0.5281], ["O", 0.8513, 0.4551, 0.803], ["O", 0.8827, 0.8756, 0.7223], ["Si", 0.5058, 0.7596, 0.781], ["O", 0.4941, 0.3053, 0.9506], ["O", 0.2639, 0.4708, 0.9584], ["O", 0.5035, 0.9696, 0.4731], ["Si", 0.3978, 0.8776, 0.6083], ["O", 0.837, 0.3278, 0.7347], ["Si", 0.1229, 0.3487, 0.5152], ["Si", 0.9663, 0.5591, 0.5177], ["Si", 0.1953, 0.1543, 0.9395], ["Si", 0.3301, 0.7674, 0.8388], ["O", 0.8978, 0.3897, 0.97], ["Si", 0.4483, 0.6345, 0.5083], ["O", 0.1322, 0.2445, 0.9689], ["O", 0.6162, 0.9056, 0.8873], ["O", 0.3648, 0.7389, 0.7919], ["O", 0.566, 0.1286, 0.9097], ["O", 0.5029, 0.9344, 0.5833], ["O", 0.2475, 0.3276, 0.5383], ["Si", 0.719, 0.5794, 0.9114], ["O", 0.6573, 0.7523, 0.6652], ["O", 0.2643, 0.4504, 0.8816], ["O", 0.1476, 0.3109, 0.4697], ["O", 0.5354, 0.3164, 0.583], ["O", 0.0071, 0.8436, 0.5988], ["O", 0.3682, 0.9026, 0.8486], ["O", 0.5024, 0.7662, 0.5153], ["O", 0.75, 0.7197, 0.9091], ["Zr", 0.3532, 0.3397, 0.5847], ["O", 0.9526, 0.5997, 0.4722], ["O", 0.2563, 0.3441, 0.8134], ["O", 0.3674, 0.8822, 0.9802], ["O", 0.1718, 0.8488, 0.4985], ["O", 0.1586, 0.021, 0.9603], ["Si", 0.775, 0.2356, 0.7038], ["O", 0.0931, 0.0406, 0.4621], ["O", 0.5563, 0.7437, 0.7368], ["O", 0.5097, 0.5546, 0.4749], ["O", 0.9244, 0.7042, 0.7884], ["O", 0.7657, 0.6351, 0.7196], ["Zr", 0.9436, 0.5854, 0.829], ["Si", 0.5132, 0.591, 0.8473], ["O", 0.1057, 0.4659, 0.6742], ["Si", 0.5895, 0.8647, 0.4957], ["O", 0.3306, 0.8259, 0.4387], ["O", 0.7181, 0.8802, 0.6027], ["O", 0.8233, 0.2959, 0.4742], ["O", 0.5653, 0.7634, 0.95], ["O", 0.6617, 0.9381, 0.5288], ["Si", 0.3635, 0.0233, 0.6805], ["Si", 0.4526, 0.2166, 0.9153], ["O", 0.9874, 0.6853, 0.8756], ["O", 0.9574, 0.0549, 0.9249], ["O", 0.4505, 0.5674, 0.5517], ["O", 0.1055, 0.0712, 0.5962], ["Si", 0.8963, 0.0081, 0.7392], ["O", 0.091, 0.8594, 0.9117], ["O", 0.4418, 0.2248, 0.7443], ["Si", 0.1195, 0.9833, 0.5047], ["Si", 0.3448, 0.3833, 0.8497], ["Si", 0.4833, 0.6257, 0.595], ["O", 0.0601, 0.196, 0.6745], ["O", 0.1908, 0.7615, 0.8471], ["O", 0.8376, 0.4979, 0.8982]]}, "structure_after_r2scan": {"lattice_angstrom": [[11.336, 0.0, 0.0], [0.0, 11.336, 0.0], [0.0, 0.0, 33.569]], "sites_fractional": [["Ga", 0.991, 0.9796, 0.423], ["Ga", 0.2494, 0.2817, 0.4278], ["Ga", 0.0255, 0.5651, 0.4255], ["Ga", 0.2469, 0.7378, 0.3941], ["Ga", 0.4458, 0.9279, 0.4204], ["Ga", 0.7591, 0.2422, 0.4264], ["Ga", 0.4846, 0.4592, 0.4302], ["Ga", 0.766, 0.792, 0.4235], ["As", 0.1231, 0.3972, 0.3835], ["As", 0.3565, 0.1156, 0.3873], ["As", 0.1141, 0.8809, 0.3715], ["As", 0.3913, 0.5993, 0.3763], ["As", 0.6347, 0.3769, 0.3847], ["As", 0.884, 0.1261, 0.3824], ["As", 0.6155, 0.8748, 0.378], ["As", 0.8686, 0.638, 0.3819], ["Ga", 0.0034, 0.2562, 0.3401], ["Ga", 0.2494, 0.0026, 0.336], ["Ga", 0.9914, 0.7455, 0.3353], ["Ga", 0.2482, 0.4962, 0.3355], ["Ga", 0.5013, 0.2467, 0.3427], ["Ga", 0.7501, 0.0067, 0.3389], ["Ga", 0.5027, 0.7452, 0.3362], ["Ga", 0.7515, 0.5036, 0.3395], ["As", 0.125, 0.125, 0.2955], ["As", 0.375, 0.375, 0.2955], ["As", 0.125, 0.625, 0.2955], ["As", 0.375, 0.875, 0.2955], ["As", 0.625, 0.125, 0.2955], ["As", 0.875, 0.375, 0.2955], ["As", 0.625, 0.625, 0.2955], ["As", 0.875, 0.875, 0.2955], ["Ga", 0.0, 0.0, 0.2533], ["Ga", 0.25, 0.25, 0.2533], ["Ga", 0.0, 0.5, 0.2533], ["Ga", 0.25, 0.75, 0.2533], ["Ga", 0.5, 0.0, 0.2533], ["Ga", 0.75, 0.25, 0.2533], ["Ga", 0.5, 0.5, 0.2533], ["Ga", 0.75, 0.75, 0.2533], ["As", 0.125, 0.375, 0.2111], ["As", 0.375, 0.125, 0.2111], ["As", 0.125, 0.875, 0.2111], ["As", 0.375, 0.625, 0.2111], ["As", 0.625, 0.375, 0.2111], ["As", 0.875, 0.125, 0.2111], ["As", 0.625, 0.875, 0.2111], ["As", 0.875, 0.625, 0.2111], ["Ga", 0.0, 0.25, 0.1689], ["Ga", 0.25, 0.0, 0.1689], ["Ga", 0.0, 0.75, 0.1689], ["Ga", 0.25, 0.5, 0.1689], ["Ga", 0.5, 0.25, 0.1689], ["Ga", 0.75, 0.0, 0.1689], ["Ga", 0.5, 0.75, 0.1689], ["Ga", 0.75, 0.5, 0.1689], ["As", 0.125, 0.125, 0.1266], ["As", 0.375, 0.375, 0.1266], ["As", 0.125, 0.625, 0.1266], ["As", 0.375, 0.875, 0.1266], ["As", 0.625, 0.125, 0.1266], ["As", 0.875, 0.375, 0.1266], ["As", 0.625, 0.625, 0.1266], ["As", 0.875, 0.875, 0.1266], ["Ga", 0.9977, 0.0062, 0.0847], ["Ga", 0.2473, 0.2532, 0.0845], ["Ga", 0.9936, 0.5061, 0.086], ["Ga", 0.2619, 0.7413, 0.0861], ["Ga", 0.5034, 0.0033, 0.0829], ["Ga", 0.7538, 0.2423, 0.0829], ["Ga", 0.5006, 0.5024, 0.083], ["Ga", 0.7437, 0.7511, 0.0847], ["As", 0.1264, 0.3914, 0.0466], ["As", 0.3702, 0.129, 0.0397], ["As", 0.1334, 0.8754, 0.0514], ["As", 0.3859, 0.6316, 0.0389], ["As", 0.6341, 0.3742, 0.041], ["As", 0.8832, 0.125, 0.0349], ["As", 0.6338, 0.8797, 0.0407], ["As", 0.8666, 0.6254, 0.042], ["Ga", 0.0098, 0.2776, 0.0014], ["Ga", 0.2657, 0.9657, 0.005], ["Ga", 0.0192, 0.7447, 0.0114], ["Ga", 0.2221, 0.539, 0.0033], ["Ga", 0.4939, 0.2651, 0.0015], ["Ga", 0.7993, 0.9534, 0.9964], ["Ga", 0.4878, 0.7841, 0.996], ["Ga", 0.7744, 0.4784, 0.9971], ["O", 0.446, 0.4546, 0.8323], ["O", 0.052, 0.5912, 0.6145], ["O", 0.0287, 0.0209, 0.7304], ["Si", 0.1408, 0.3885, 0.7897], ["O", 0.1349, 0.1571, 0.896], ["O", 0.4025, 0.8955, 0.6549], ["O", 0.4066, 0.3161, 0.4473], ["Si", 0.1953, 0.4946, 0.918], ["Si", 0.4281, 0.4894, 0.6748], ["O", 0.8845, 0.8792, 0.4414], ["O", 0.0904, 0.4954, 0.8174], ["Si", 0.2358, 0.7459, 0.4714], ["Si", 0.9928, 0.1432, 0.8912], ["O", 0.3086, 0.1539, 0.5937], ["Si", 0.8457, 0.0859, 0.8231], ["O", 0.2275, 0.4253, 0.6095], ["O", 0.7605, 0.2604, 0.552], ["O", 0.0594, 0.4444, 0.9159], ["O", 0.8148, 0.2367, 0.6591], ["O", 0.6425, 0.0915, 0.5842], ["O", 0.8353, 0.6754, 0.6164], ["O", 0.3748, 0.9875, 0.7282], ["Si", 0.8557, 0.311, 0.5194], ["Si", 0.1104, 0.7249, 0.8864], ["O", 0.0272, 0.3019, 0.7814], ["O", 0.3069, 0.5473, 0.6919], ["O", 0.5219, 0.8833, 0.7903], ["Si", 0.9633, 0.6865, 0.5941], ["Zr", 0.4934, 0.1552, 0.4678], ["Si", 0.2288, 0.0475, 0.5775], ["O", 0.8853, 0.0433, 0.6012], ["O", 0.4092, 0.2614, 0.8734], ["O", 0.533, 0.0564, 0.8381], ["O", 0.2152, 0.0198, 0.6756], ["O", 0.8625, 0.9908, 0.7876], ["Si", 0.0955, 0.4557, 0.6255], ["O", 0.1557, 0.6734, 0.4376], ["O", 0.8035, 0.0821, 0.7181], ["O", 0.3897, 0.7204, 0.6045], ["O", 0.0832, 0.6317, 0.7173], ["O", 0.6609, 0.7816, 0.4642], ["O", 0.9221, 0.2644, 0.9014], ["O", 0.6133, 0.5396, 0.8788], ["O", 0.6887, 0.5217, 0.9549], ["O", 0.4085, 0.6607, 0.8654], ["Si", 0.0363, 0.9372, 0.9427], ["O", 0.8578, 0.4521, 0.5277], ["O", 0.9986, 0.957, 0.5345], ["Si", 0.1248, 0.0942, 0.7046], ["O", 0.6117, 0.6499, 0.5946], ["Si", 0.9871, 0.962, 0.5829], ["O", 0.4362, 0.1235, 0.6708], ["O", 0.0062, 0.3547, 0.6093], ["O", 0.9699, 0.0961, 0.8472], ["Si", 0.6197, 0.0291, 0.8747], ["Zr", 0.9182, 0.6905, 0.731], ["O", 0.4432, 0.5062, 0.6261], ["Si", 0.625, 0.2161, 0.5609], ["Zr", 0.9527, 0.1954, 0.6276], ["O", 0.4307, 0.3479, 0.6804], ["Si", 0.63, 0.9527, 0.5757], ["O", 0.5716, 0.649, 0.8104], ["O", 0.335, 0.1397, 0.9354], ["O", 0.2113, 0.1533, 0.7383], ["O", 0.3434, 0.0575, 0.7985], ["Si", 0.8823, 0.3179, 0.7798], ["O", 0.1875, 0.4401, 0.7477], ["O", 0.1054, 0.6363, 0.9875], ["O", 0.7509, 0.0585, 0.8583], ["O", 0.9566, 0.6542, 0.547], ["O", 0.8176, 0.2121, 0.8039], ["O", 0.5615, 0.1884, 0.5177], ["Si", 0.6328, 0.6527, 0.7045], ["O", 0.7417, 0.9148, 0.9489], ["O", 0.5472, 0.5424, 0.6938], ["O", 0.3046, 0.6473, 0.4962], ["Si", 0.6662, 0.8161, 0.9251], ["O", 0.9606, 0.8781, 0.979], ["O", 0.6253, 0.1519, 0.4358], ["Si", 0.9288, 0.3955, 0.921], ["O", 0.0884, 0.4721, 0.5194], ["O", 0.6277, 0.2333, 0.7033], ["Si", 0.7041, 0.7311, 0.62], ["Si", 0.1708, 0.5208, 0.7081], ["O", 0.2712, 0.9164, 0.5902], ["O", 0.1886, 0.6356, 0.9125], ["O", 0.2132, 0.0454, 0.529], ["Si", 0.4867, 0.2288, 0.6996], ["Si", 0.4404, 0.9694, 0.8179], ["Si", 0.3384, 0.1054, 0.7538], ["O", 0.9936, 0.2641, 0.5269], ["O", 0.8484, 0.4395, 0.8015], ["O", 0.8763, 0.8563, 0.723], ["Si", 0.5046, 0.7438, 0.7808], ["O", 0.4966, 0.2934, 0.9497], ["O", 0.2626, 0.4608, 0.9583], ["O", 0.4997, 0.9604, 0.4725], ["Si", 0.3899, 0.8616, 0.6084], ["O", 0.8336, 0.3088, 0.7343], ["Si", 0.1185, 0.3316, 0.5134], ["Si", 0.9629, 0.5431, 0.5166], ["Si", 0.1941, 0.1436, 0.9396], ["Si", 0.3294, 0.752, 0.8388], ["O", 0.8982, 0.3814, 0.9697], ["Si", 0.442, 0.6232, 0.5079], ["O", 0.1322, 0.233, 0.9696], ["O", 0.6151, 0.8916, 0.8874], ["O", 0.3637, 0.7232, 0.7919], ["O", 0.5636, 0.1138, 0.9094], ["O", 0.4938, 0.9195, 0.5829], ["O", 0.2429, 0.3098, 0.5368], ["Si", 0.7172, 0.5658, 0.9107], ["O", 0.6539, 0.7337, 0.665], ["O", 0.2639, 0.4363, 0.8814], ["O", 0.1445, 0.2953, 0.4678], ["O", 0.5286, 0.3012, 0.5816], ["O", 0.0004, 0.8261, 0.5988], ["O", 0.3705, 0.886, 0.8489], ["O", 0.4958, 0.755, 0.5146], ["O", 0.748, 0.7059, 0.9083], ["Zr", 0.346, 0.323, 0.5837], ["O", 0.9474, 0.5851, 0.4713], ["O", 0.2531, 0.3281, 0.8134], ["O", 0.3702, 0.8786, 0.9804], ["O", 0.1639, 0.8353, 0.4984], ["O", 0.1578, 0.0098, 0.9594], ["Si", 0.7697, 0.2159, 0.7041], ["O", 0.0867, 0.0297, 0.4629], ["O", 0.5561, 0.7263, 0.7369], ["O", 0.5057, 0.5439, 0.4749], ["O", 0.9215, 0.6853, 0.7879], ["O", 0.7629, 0.6149, 0.7192], ["Zr", 0.939, 0.5678, 0.8292], ["Si", 0.511, 0.5749, 0.8471], ["O", 0.1034, 0.4469, 0.6737], ["Si", 0.5833, 0.8531, 0.495], ["O", 0.325, 0.8179, 0.4391], ["O", 0.7082, 0.8648, 0.6029], ["O", 0.816, 0.2831, 0.4744], ["O", 0.5669, 0.7512, 0.951], ["O", 0.6551, 0.9237, 0.5289], ["Si", 0.3577, 0.0056, 0.6808], ["Si", 0.4518, 0.2034, 0.9151], ["O", 0.9856, 0.6724, 0.8744], ["O", 0.9568, 0.0432, 0.9245], ["O", 0.4422, 0.555, 0.5511], ["O", 0.0964, 0.054, 0.5969], ["Si", 0.8914, 0.9891, 0.7397], ["O", 0.0883, 0.8464, 0.9114], ["O", 0.4345, 0.2078, 0.7442], ["Si", 0.1115, 0.9692, 0.505], ["Si", 0.3427, 0.368, 0.8493], ["Si", 0.4748, 0.6102, 0.5947], ["O", 0.0541, 0.1788, 0.6746], ["O", 0.1898, 0.7488, 0.8468], ["O", 0.837, 0.4852, 0.8972]]}, "definitions": "The barrier for holes is the channel's valence edge less the insulator's, and that for electrons is the insulator's conduction edge less the channel's. By our own rule, the glass's valence edge passes over one filled level for every 20 anions, which in oxides usually puts it 0.2 to 0.7 eV under the highest, and with nitrogen can put it further. Its conduction edge passes over up to as many empty levels that are spread over fewer than ten atoms.", "run_times": ["r²SCAN and HSE06 on the channel's crystal in our DFT code (8 atoms): 46 s on 16 vCPUs (Intel Xeon).", "melt, quench and vibrations of the glass with PET-MAD, 6 runs (114 atoms): 2,374 to 2,482 s each on 4 vCPUs (AMD EPYC).", "r²SCAN relaxation of the glass in our DFT code, 6 runs (114 atoms): 124 to 277 s each on 16 vCPUs (AMD EPYC, Intel Xeon).", "levels of the glass in our DFT code, once with HSE06 and twice with dielectric-dependent PBE0, 6 runs (114 atoms): 188 to 464 s each on 16 vCPUs (AMD EPYC, Intel Xeon).", "melt and quench of the insulator on the channel with PET-MAD, 10 runs (244 atoms): 585 to 1,295 s each on 16 vCPUs (AMD EPYC, Intel Xeon).", "r²SCAN relaxation of the stack in our DFT code, 10 runs (244 atoms): 261 to 763 s each on 16 vCPUs (AMD EPYC, Intel Xeon)."]}